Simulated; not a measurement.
{"material": "amorphous As₃₂Ge₂₂Se₃₀Te₁₆", "family": "infrared chalcogenide glasses", "design": {"base": "As", "second": "Te", "second_percent": 16, "third": "Se", "third_percent": 30, "fourth": "Ge", "fourth_percent": 22}, "nominal_atomic_percent": {"As": 32.0, "Ge": 22.0, "Se": 30.0, "Te": 16.0}, "method": "One cell of this glass, which learned potentials quenched from the melt and DFT then relaxed. One cell's values scatter about the glass's. The melts were cooled under a load, which was chosen to bring six trial glasses near their measured densities. So fast a quench leaves more disorder than a real glass has, and the composition may really crystallise or unmix. VASP then calculated the cells in r²SCAN+rVV10 at one k-point, without spin. A cell counts as relaxed if no force is over 0.15 eV/Å. A learned potential proposes how the ions follow a strain or a field, and directions in which it slides are pinned. That can leave one cell's modulus a fifth too high. The moduli are Voigt's averages, an upper bound. Neighbours are counted within 0.4 Å of the sum of their covalent radii but not across four-membered rings, and their means are over the atoms. The mean bond length averages each kind of bond's median. The formation energy is from the elements' crystals and molecules, whose runs had their own cutoff and k-meshes, with no correction. The electrons' responses are plain r²SCAN's. The spectrum is of independent electrons on a finer mesh, with the empty bands raised by HSE06's shift. Tauc's line is fitted where α is 100,000 to 400,000 per cm. The index is at 1550 nm, from that spectrum alone. The index leaves out the defects' absorption, below the Tauc gap or under 0.25 eV in r²SCAN. A nearly gapless cell's index can be a fifth from the others'.", "check_against_measurements": {"summary": "Against measurements on chalcogenide films and glasses, this method's mean error, and its root-mean-square error in a change, were: density 3% low and 4% (32 cases, and 1 with no value); Young's modulus 14% low and 20% (32 cases); index 7% high and 11% (18 cases); dielectric constant κ 4% high and 24% (8 cases, and 2 with no value); Tauc gap 22% low and 29% (27 cases). Over amorphous materials of all sorts, they were 1% high and 2% for 50 bond lengths, and 1% high and 13% for 53 coordination numbers. Between like materials the Tauc gap did no better than predicting no change. There were too few cases to judge dielectric constant κ. No formation energy or thermal conductivity was compared.", "properties": {"density": {"bar": "met", "least_change_taken_as_resolved": "10%"}, "Young's modulus": {"bar": "missed, with an error in a change of 20%, against a bar of 13% and 44% for predicting no change", "least_change_taken_as_resolved": "22%"}, "refractive index": {"bar": "missed, with an error in a change of 11%, against a bar of 3.5% and 22% for predicting no change", "least_change_taken_as_resolved": "13%"}, "mean bond length": {"bar": "missed, with an error in a change of 2.7% among films, against a bar of 2% and 22% for predicting no change", "least_change_taken_as_resolved": "4%"}, "mean coordination number": {"bar": "missed, with an error in a change of 13% (15% among films), against a bar of 10% and 69% for predicting no change", "least_change_taken_as_resolved": "17%"}}, "failed": {"Tauc gap, between like materials": "an error in a change of 29%, against a bar of 9% and 24% for predicting no change"}}, "atoms_in_the_cell": {"As": 32, "Ge": 22, "Se": 30, "Te": 16}, "density_g_per_cm3": 4.738, "youngs_modulus_gpa": 19.286, "mean_coordination": 2.74, "mean_bond_length_angstrom": 2.49, "formation_energy_ev_per_atom": -0.033, "static_dielectric_constant": 13.495, "refractive_index": 3.249, "tauc_gap_ev": 1.159, "bulk_modulus_gpa": 15.772, "shear_modulus_gpa": 7.439, "electronic_dielectric_constant": 9.427, "hse06_gap_between_levels_at_gamma_ev": 0.998, "failures": [], "structure_from_the_learned_potential": {"cubic_cell_side_angstrom": 14.26, "positions_angstrom": {"As": [[9.618, 10.81, 3.641], [1.686, 3.35, 9.7], [6.736, 9.846, 7.721], [6.55, 2.021, 13.057], [6.897, 7.777, 0.157], [13.397, 12.784, 13.988], [8.466, 9.645, 13.694], [1.373, 0.679, 12.472], [1.262, 0.659, 3.113], [12.654, 6.053, 13.488], [8.113, 13.455, 0.315], [12.305, 9.639, 6.458], [13.407, 11.669, 7.335], [4.3, 3.054, 2.217], [13.107, 0.328, 12.257], [4.511, 4.71, 0.388], [0.706, 12.181, 5.531], [5.037, 8.172, 12.758], [0.891, 4.331, 1.81], [7.822, 12.93, 12.181], [8.639, 8.398, 7.036], [2.426, 12.331, 7.37], [2.182, 5.399, 14.247], [0.924, 7.999, 6.543], [6.228, 2.319, 4.742], [5.649, 14.123, 12.226], [1.023, 10.641, 8.533], [11.005, 2.328, 4.855], [2.108, 2.191, 1.361], [9.133, 13.545, 8.859], [10.521, 6.905, 0.296], [9.432, 0.248, 11.182]], "Ge": [[3.659, 10.584, 6.117], [6.014, 0.676, 9.91], [12.59, 4.444, 10.477], [7.909, 5.991, 11.044], [2.429, 7.369, 1.41], [7.876, 4.671, 6.538], [0.625, 12.164, 10.399], [13.378, 4.617, 5.983], [6.926, 8.934, 10.011], [1.215, 9.333, 13.426], [13.352, 7.551, 11.583], [10.029, 10.451, 7.176], [7.761, 2.028, 10.881], [9.785, 3.66, 3.076], [5.1, 4.186, 9.035], [11.168, 0.885, 1.447], [14.237, 3.164, 7.876], [11.458, 7.325, 4.655], [2.101, 1.566, 5.272], [4.782, 13.533, 4.14], [14.11, 11.086, 12.424], [2.798, 4.619, 3.32]], "Se": [[12.813, 6.592, 9.459], [11.072, 4.665, 12.242], [5.417, 11.297, 4.688], [4.232, 1.793, 8.948], [5.686, 10.201, 11.629], [3.564, 6.916, 3.442], [4.211, 0.566, 6.049], [2.915, 13.196, 2.73], [10.492, 9.247, 0.794], [5.812, 6.794, 10.206], [12.373, 9.719, 11.473], [6.709, 0.335, 3.294], [9.318, 2.382, 1.141], [2.332, 13.771, 10.592], [13.129, 1.785, 0.695], [1.476, 7.769, 11.663], [9.894, 11.314, 9.414], [0.335, 3.945, 11.608], [1.535, 13.146, 14.091], [14.244, 6.588, 4.839], [12.929, 13.439, 10.11], [10.485, 13.052, 0.421], [13.242, 3.155, 4.112], [2.371, 3.918, 5.562], [0.496, 1.0, 6.961], [5.437, 4.757, 6.645], [6.75, 13.115, 8.599], [12.141, 2.712, 8.94], [2.827, 5.29, 9.031], [11.109, 0.226, 3.747]], "Te": [[7.476, 4.668, 3.618], [3.588, 9.582, 0.4], [11.533, 5.593, 2.423], [9.323, 8.129, 10.699], [1.589, 9.705, 4.686], [8.167, 1.949, 6.44], [8.714, 4.06, 9.519], [7.084, 11.147, 1.137], [7.644, 5.409, 13.529], [9.023, 12.303, 5.699], [8.596, 8.43, 4.409], [4.58, 8.426, 7.189], [0.005, 8.384, 1.321], [4.323, 3.269, 12.466], [12.235, 10.564, 4.019], [10.948, 5.4, 6.5]]}}, "structure_relaxed_by_dft": {"cubic_cell_side_angstrom": 14.335, "positions_angstrom": {"As": [[9.609, 10.939, 3.708], [1.657, 3.356, 9.753], [6.72, 9.95, 7.753], [6.618, 2.02, 13.154], [6.745, 7.869, 0.177], [13.51, 12.88, 14.022], [8.39, 9.635, 13.803], [1.482, 0.611, 12.457], [1.264, 0.675, 3.157], [12.826, 6.082, 13.536], [8.205, 13.546, 0.284], [12.319, 9.668, 6.494], [13.501, 11.695, 7.321], [4.291, 2.962, 2.264], [13.26, 0.349, 12.269], [4.617, 4.65, 0.499], [0.734, 12.222, 5.504], [4.93, 8.257, 12.781], [0.932, 4.335, 1.757], [7.887, 12.992, 12.227], [8.665, 8.498, 7.093], [2.42, 12.351, 7.386], [2.291, 5.409, 14.307], [0.998, 8.049, 6.55], [6.326, 2.403, 4.806], [5.72, 14.212, 12.332], [1.031, 10.615, 8.538], [11.084, 2.336, 4.866], [2.123, 2.16, 1.351], [9.155, 13.625, 8.91], [10.605, 6.761, 0.271], [9.495, 0.259, 11.217]], "Ge": [[3.742, 10.652, 6.118], [6.052, 0.74, 9.997], [12.654, 4.462, 10.521], [7.931, 6.104, 11.101], [2.46, 7.369, 1.423], [7.899, 4.766, 6.669], [0.639, 12.164, 10.419], [13.457, 4.633, 5.985], [6.866, 9.036, 10.036], [1.174, 9.376, 13.504], [13.442, 7.589, 11.623], [10.089, 10.55, 7.25], [7.833, 2.07, 10.946], [9.873, 3.656, 3.065], [5.088, 4.242, 9.131], [11.267, 0.887, 1.407], [14.289, 3.2, 7.924], [11.559, 7.328, 4.658], [2.102, 1.589, 5.328], [4.835, 13.687, 4.19], [14.171, 11.126, 12.475], [2.807, 4.59, 3.329]], "Se": [[12.964, 6.609, 9.499], [11.152, 4.715, 12.302], [5.489, 11.436, 4.694], [4.225, 1.839, 9.094], [5.638, 10.298, 11.684], [3.601, 6.886, 3.449], [4.196, 0.592, 6.106], [2.971, 13.341, 2.756], [10.28, 9.03, 0.97], [5.794, 6.874, 10.275], [12.422, 9.735, 11.541], [6.796, 0.393, 3.352], [9.438, 2.417, 1.093], [2.347, 13.794, 10.559], [13.261, 1.727, 0.656], [1.497, 7.801, 11.75], [9.9, 11.395, 9.506], [0.293, 3.877, 11.682], [1.596, 13.15, 14.092], [14.255, 6.651, 4.814], [13.031, 13.488, 10.16], [10.581, 13.092, 0.417], [13.331, 3.134, 4.122], [2.311, 3.958, 5.575], [0.514, 1.026, 7.038], [5.445, 4.758, 6.718], [6.761, 13.256, 8.647], [12.158, 2.751, 8.967], [2.766, 5.328, 9.122], [11.128, 0.254, 3.703]], "Te": [[7.543, 4.663, 3.683], [3.537, 9.629, 0.383], [11.662, 5.548, 2.41], [9.298, 8.274, 10.716], [1.655, 9.718, 4.731], [8.263, 2.02, 6.516], [8.807, 4.158, 9.628], [7.159, 11.285, 1.152], [7.576, 5.561, 13.606], [9.109, 12.421, 5.781], [8.57, 8.574, 4.474], [4.707, 8.419, 7.072], [0.03, 8.393, 1.349], [4.401, 3.281, 12.613], [12.223, 10.583, 4.053], [11.021, 5.38, 6.533]]}}, "run_times": ["melt and quench on a learned NEP in LAMMPS, and an anneal on PET-MAD-S 1.6, 6 runs (100 atoms): 700 to 2,111 s each on 4 vCPUs (AMD EPYC, Intel Xeon).", "r²SCAN+rVV10 relaxation in VASP, 6 runs (100 atoms): 373 to 1,325 s each on 16 vCPUs (AMD EPYC, Intel Xeon).", "r²SCAN response to a field in VASP, 4 runs (100 atoms): 2,409 to 3,172 s each on 16 vCPUs (AMD EPYC).", "r²SCAN+rVV10 force constants in VASP, 4 runs (100 atoms): 401 to 738 s each on 16 vCPUs (AMD EPYC, Intel Xeon).", "r²SCAN+rVV10 elastic constants in VASP, 5 runs (100 atoms): 657 to 1,302 s each on 16 vCPUs (AMD EPYC, Intel Xeon).", "HSE06 levels in VASP, 4 runs (100 atoms): 167 to 545 s each on 16 vCPUs (AMD EPYC, Intel Xeon).", "r²SCAN optical spectrum in VASP, 4 runs (100 atoms): 524 to 1,512 s each on 16 vCPUs (AMD EPYC).", "r²SCAN+rVV10 elastic constants in VASP, with no result: 1,259 s on 16 vCPUs (AMD EPYC)."]}